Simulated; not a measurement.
{"compound": "CB4F6O", "formula": "CB4F6O", "g_per_mol": 185.2, "smiles": "[O+]#C[B-](B(F)F)(B(F)F)B(F)F", "crystal": "The start is a measured structure (at 292 K, Jeffery et al., 2000, doi:10.1039/b007484p; COD 7111136). As it's used here, it's in P2_1/c and is made of molecules, with 8 CB4F6O in a primitive cell.", "method": "Plane-wave PAW DFT in VASP 6.6.1, at 520 eV, without spin–orbit coupling. rev-vdW-DF2 relaxed the crystal, with its cell and in its starting symmetry unless a mode at Γ proved clearly unstable, and the free molecule. r²SCAN-D4, r²SCAN+rVV10 and, in all but the dearest crystals, PBE0-D4 are single points on those structures. The compound is taken to stay this crystal and to evaporate whole: melting, other crystal forms, the loss of a ligand and decomposition weren't calculated, so a value doesn't show that it can be sublimed. Each molecule is in a cube that keeps it over 9 Å from its images, with a dipole correction. The crystal's k-mesh is 2×2×2 for its energies, in a primitive cell of 10.8×10.9×11.2 Å. PBE0's exact exchange is cut off at 7 Å in both phases. No larger or smaller molecule was tried in the vapour. Every method shares rev-vdW-DF2's harmonic vibrations. The crystal has no thermal expansion or disorder, which overstates the entropy of sublimation and the pressure. The gas is ideal, with one conformer and any mirror image. Above its melting point the real pressure is the liquid's, which is lower. The vibrations come from finite differences, of 0.007 Å in the gas and 0.007 Å in the crystal, in a cell of 96 atoms at one k-point, with Phonopy and no dipole–dipole correction. Imaginary modes count as real, and none as under 8 cm⁻¹. By our own approximation, each group that can turn has a weak further spring, so that its entropy tends to a free rotor's and doesn't grow without limit.", "known_errors": ["In a check against measurements, rev-vdW-DF2 met our marks for enthalpies and temperatures, but missed our mark for changes between like compounds. They're mostly halides, carbonyls, cyclopentadienyls and β-diketonates, with no amide or alkoxide. Some vibrations, single points and gases' shapes were redone after its first scores.", "On 69 measured crystals the enthalpy's mean error was 13% in rev-vdW-DF2, 13% in r²SCAN-D4, 19% in r²SCAN+rVV10 and 11% in PBE0-D4, with biases of +8%, +3%, +17% and +3%. Part of that is the measurements', as two of one compound differ by 13% on average, in the 39 that have several. In rev-vdW-DF2 the change between 92 like pairs was off by 14 kJ/mol (81% of its mean size), with the right sign in 40 of the 53 changes of 10 kJ/mol or more.", "On 29, the kelvins at which a measured pressure is reached were off by 8%, 12%, 8% and 12%, in that order of methods, and the pressures by a mean 1.0, 1.6, 1.0 and 1.7 powers of ten. For the 16 metal-organics, hypothetical packings included, log10 of the calculated pressure over the measured one averaged +1.2, +1.9, +0.1 and +2.4, and 9 M(acac)3's entropies of sublimation were 12 to 20% too high, which r²SCAN+rVV10's high enthalpies offset.", "Hypothetical packings were off by 24% in 25 enthalpies and 15% in 6 temperatures, in rev-vdW-DF2. The worst temperature, ZrBr4's, was off by -44%.", "A second DFT program, our DFT code, repeated 44 early crystals' static energies on the same structures. It differed by a mean 1.5% in r²SCAN+rVV10, but was always lower in rev-vdW-DF2: by 4 to 7% for compounds with carbon, and by up to 18% for halides.", "In small crystals, 680 eV (six tested) or finer grids (five) moved the static energies by 0.6% at most. Another 3 Å on the least vacuum and the mesh's least repeat (eleven) moved them by up to 0.3%, or 2% in SbI3. A larger cell for the vibrations moved six crystals' entropies by up to 1.6%, and their lowest optical modes by up to 7%, but in 39 whose first cell had forces of over 0.04 eV/Å it moved the entropy by up to 6%, and in 17 of those a low mode by 10 to 58%. ", "For a random 30 early molecules of over 35 atoms, a longer search of the gas's shapes, from another seed, gained at most 0.6 kJ/mol (0.3% of the static energy). "], "spin": {"net_unpaired_electrons": "0", "about": "No other spin of the crystal's own molecule was calculated."}, "sublimation": [{"change": "CB4F6O, crystal → CB4F6O, gas", "static_energy_kJ_per_mol": {"rev-vdW-DF2": 70.5, "r²SCAN-D4": 77.7, "r²SCAN+rVV10": 88.2, "PBE0-D4": 68.5, "range": "19.7 kJ/mol, 26% of their mean size"}, "enthalpy_at_298_K_kJ_per_mol": {"rev-vdW-DF2": 66.0, "r²SCAN-D4": 73.1, "r²SCAN+rVV10": 83.6, "PBE0-D4": 63.9, "range": "19.7 kJ/mol, 27% of their mean size"}, "entropy_at_298_K_and_1_bar_J_per_mol_K": 211, "zero_point_change_kJ_per_mol": -3.0}], "vapour_pressure_over_the_crystal": {"°C": [-75, -25, 25], "log10_Pa": {"r²SCAN-D4": [-3.4, 0.6, 3.2], "r²SCAN+rVV10": [-6.1, -1.6, 1.4], "PBE0-D4": [-0.9, 2.5, 4.8]}, "K_at_which_it_is_133_Pa_(1_Torr)": {"rev-vdW-DF2": 249, "r²SCAN-D4": 275, "r²SCAN+rVV10": 315, "PBE0-D4": 241, "range": "74 K, 27% of their mean size"}}, "parts_of_the_first_static_energy_kJ_per_mol": {"parting_the_rigid_molecules_in_rev-vdW-DF2": 72.8, "their_relaxing_in_the_gas_in_rev-vdW-DF2": -2.2, "the_D4_term_of_r²SCAN-D4": 28.5, "the_D4_term_of_PBE0-D4": 50.8}, "in_rev-vdW-DF2": {"mean_bonds_Å": {"measured": {"B–F": 1.312, "B–C": 1.521, "B–B": 1.683}, "relaxed_crystal": {"B–F": 1.342, "B–C": 1.497, "B–B": 1.703}, "gas": {"B–F": 1.336, "B–C": 1.488, "B–B": 1.706}}, "crystal": {"density_g_per_cm3": 1.861, "short_contacts_between_molecules_Å": {"F···B": 2.81, "F···C": 2.85, "F···O": 2.8}, "lowest_optical_modes_at_Γ_cm-1": "20 26 31 32 34 35 38 38 40 46 46 46", "space_group": "P2_1/c", "hall_symbol": "-P 2ybc", "cell_Å_and_degrees": [10.798, 11.201, 15.349, 90.0, 134.579, 90.0], "fractional_sites": "F 0.4318 0.3618 0.6466; F 0.4304 0.1953 0.5624; F 0.2398 0.0292 0.7133; F 0.3069 0.9728 0.6090; F 0.8261 0.0860 0.9580; F 0.7046 0.0127 0.7750; F 0.6757 0.0550 0.0624; F 0.8574 0.8960 0.1423; F 0.1422 0.2191 0.1854; F 0.8831 0.2885 0.1058; F 0.0659 0.1755 0.4531; F 0.8137 0.2387 0.2683; O 0.5051 0.2809 0.9111; O 0.3024 0.9869 0.4109; C 0.5023 0.2260 0.8469; C 0.1742 0.0385 0.3448; B 0.4505 0.2422 0.6515; B 0.3390 0.0472 0.6911; B 0.6861 0.0814 0.8363; B 0.4956 0.1543 0.7614; B 0.8383 0.0136 0.1491; B 0.0128 0.2098 0.1796; B 0.9615 0.1759 0.3312; B 0.0065 0.1061 0.2578"}, "gas": {"CB4F6O": {"search": "The learned potential OrbMol-v2 relaxed 24 shaken starts, with any groups turned, and no other isomer tried. DFT relaxed the shape that it has in the crystal's start, and the potential's lowest. They ended within 0.3 kJ/mol.", "dipole_D": 1.98, "symmetry_within_0.3_Å": {"symmetry_number": 3}, "lowest_modes_cm-1": "32 32 39 73 73 92 92 94 256 256 259 372", "structure_Å": "F -1.901 -1.410 1.336; F -2.427 0.105 -0.274; F 1.498 -1.384 -1.797; F -0.077 0.123 -2.440; F 1.281 1.942 1.405; F -0.227 2.424 -0.226; O 1.664 -1.617 1.792; C 1.013 -0.984 1.090; B -1.483 -0.513 0.433; B 0.556 -0.498 -1.447; B 0.426 1.498 0.475; B 0.168 -0.163 0.181"}}}, "run_times": ["r²SCAN single point on a molecule, to choose its spin, in VASP (12 atoms): 52 s on 16 vCPUs (Intel Xeon).", "rev-vdW-DF2 relaxation of a crystal and its cell in VASP (96 atoms): 2,182 s on 16 vCPUs (Intel Xeon).", "rev-vdW-DF2 force constants of a crystal by finite differences in VASP, 2 runs (96 atoms): 2,716 to 2,876 s each on 16 vCPUs (AMD EPYC).", "phonons and free energies from the force constants, in Phonopy (96 atoms): 3 s on 4 vCPUs (AMD EPYC).", "single points on a crystal, up to r²SCAN+rVV10, in VASP (96 atoms): 601 s on 16 vCPUs (AMD EPYC).", "single points on a crystal, up to PBE0, in VASP (96 atoms): 5,359 s on 32 vCPUs (AMD EPYC).", "rev-vdW-DF2 single point on a molecule in its crystal's shape, in VASP, 2 runs (12 atoms): 54 to 61 s each on 16 vCPUs (AMD EPYC, Intel Xeon).", "a search of a molecule's shapes, with the learned potential OrbMol-v2 (12 atoms): 26 s on 8 vCPUs (AMD EPYC).", "rev-vdW-DF2 relaxation of a molecule in VASP, 2 runs (12 atoms): 1,335 to 1,416 s each on 16 vCPUs (AMD EPYC).", "rev-vdW-DF2 force constants of a molecule by finite differences in VASP (12 atoms): 885 s on 16 vCPUs (AMD EPYC).", "single points on a molecule, up to r²SCAN+rVV10, in VASP (12 atoms): 220 s on 16 vCPUs (AMD EPYC).", "single points on a molecule, up to PBE0, in VASP (12 atoms): 86 s on 16 vCPUs (AMD EPYC)."]}